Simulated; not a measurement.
{"formula": "TaMnFe", "space_group": "Imma", "property": "electric field gradients and quadrupole couplings", "method": {"name": "r²SCAN", "program": "dft", "known_error": "In our tests on 74 crystals, none a known magnet or with a U, 83 quadrupole couplings lay typically 10% from the measured ones, but small ones can be far off, and in four salts with nearly degenerate d orbitals Fe's Mössbauer splittings were mostly 1.6 to 3 times too large."}, "notes": ["The gradients are for atoms at rest. Vzz is the tensor's principal value of largest size. A coupling is the size of eQVzz/h, for the isotope's tabulated quadrupole moment Q (Stone, IAEA, INDC(NDS)-0833, 2021).", "Spin–orbit coupling is left out, which can move the gradients at and beside Ta. In our tests it moved some heavy elements' by next to nothing, and Bi's in Bi₂Se₃ by over half.", "The gradients are those of the magnetic state, whose order, uneven filling of the orbitals or slight distortion can give a site a gradient or an asymmetry that the structure's symmetry forbids. Where it makes a site's atoms differ, the largest is given. An NQR line leaves out the hyperfine field of that order, which would split it.", "The remaining notes are on the crystal's structure and ground state.", "r²SCAN puts the magnetic metals Cr, Fe and Co too low in energy beside many of their compounds, so one that has been made can seem unstable, most of all where that element is among its competing phases.", "r²SCAN can give a metal moments that are too large, or that the real one lacks, and can choose the wrong order."], "caution": "Some of these results are doubtful; see the notes after them.", "structure": {"cell": {"a": 4.939, "b": 4.801, "c": 6.871}, "sites": [["Ta", "4e", 0, 0.25, 0.6262], ["Mn", "4c", 0.25, 0.25, 0.25], ["Fe", "4a", 0, 0, 0]], "relaxed_in": "r²SCAN", "starting_structure": "a calculated one from the Alexandria database"}, "values": {"sites": {"Ta": {"Vzz_1e21_V_per_m2": 0.99, "asymmetry": 0.14, "isotope": "181Ta", "quadrupole_coupling_size_MHz": 75.8, "highest_NQR_line_MHz": 16.2}, "Mn": {"Vzz_1e21_V_per_m2": -3.4, "asymmetry": 0.03, "Vzz_axis": "at 36° to its shortest bond (to Fe)", "isotope": "55Mn", "quadrupole_coupling_size_MHz": 27.1, "highest_NQR_line_MHz": 8.14}, "Fe": {"Vzz_1e21_V_per_m2": -4.25, "asymmetry": 0.11}}}, "ground_state": {"method": "r²SCAN", "program": "dft", "energy_above_hull_meV_per_atom": 30, "magnetic_order": "ferromagnetic"}, "notes_on_the_results": {"notes": ["Among the atoms of Mn, Vzz lies along 2 different directions.", "By Löwdin's projections, Mn's d orbitals hold 5.83 electrons, and dxy + dx²−y² − (dxz + dyz)/2 − dz² is −0.11, with z along the axis of Vzz. These counts move charge from anions to cations, so they compare only between sites with like neighbours, and to about 0.03 electron. A positive imbalance makes Vzz more positive, but uneven p orbitals, which aren't counted, often outweigh it.", "At Ta and Fe, a coarser mesh of k-points may change the gradient by up to a quarter, or by 0.04 × 10²¹ V/m² where it is small."]}, "run_times": {"this_property": ["r²SCAN single point with electric field gradients, 2 runs (6 atoms, spin-polarised): 42 s (13×13×13 k-mesh) and 88 s (17×17×17 k-mesh) on 16 vCPUs (AMD EPYC).", "r²SCAN single point (6 atoms, 10×10×10 k-mesh, spin-polarised): 74 s on 4 vCPUs (AMD EPYC).", "Together these used 40 vCPU-minutes."]}}